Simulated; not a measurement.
{"formula": "MnWO4", "space_group": "P2/c", "property": "how the gap and the moments change with volume and pressure", "method": {"name": "a calculation under pressure, starting from the crystal as relaxed in AM05", "program": "VASP 6.6.1", "run_in": "AM05", "as_run": ["VASP calculated the response to pressure, in AM05."], "in_general": "The crystal is held at 2% less and more volume, or 1% if its gap is narrow, with its shape and atoms relaxed, in the ground state's own method and magnetic order. The gap is that method's own, and not a hybrid's. No slope counts where the two sides differ widely, as when another band edge or spin state takes over. Our DFT code or VASP gives each cell's forces, stress, moments and levels. Our DFT code relaxes the atoms, and our own scripts do so for VASP, whose stress they correct for its cutoff. They also choose the cells and take differences."}, "values": {"gap's_slope_with_the_logarithm_of_the_volume_in_eV": 4.64, "gap's_slope_with_pressure_in_meV_per_GPa": -37.2, "least_direct_gap's_slope_with_the_logarithm_of_the_volume_in_eV": 5.03, "growth_of_the_moments_for_1%_more_volume_in_%": 0.37, "bulk_modulus_under_hydrostatic_pressure_in_GPa": 125}, "structure": {"cell": {"a": 4.724, "b": 5.721, "c": 4.968, "beta": 91.13}, "sites": [["Mn", "2e", 0, 0.1753, 0.25], ["W", "2f", 0.5, 0.6767, 0.25], ["O", "4g", 0.242, 0.1259, 0.5998], ["O", "4g", 0.2846, 0.393, 0.0631]], "relaxed_in": "AM05", "starting_structure": "a measured one from the Crystallography Open Database"}, "notes_on_the_results": {"notes": ["VASP calculated the response to pressure, in AM05.", "Under pressure: with 2% less and more volume (steps of 0.02 in ln V), and the shape and atoms relaxed, in the same magnetic order, the pressure changes by +2.64 and −2.36 GPa, which is a bulk modulus of 125 GPa. Each 1% of volume changes a by 0.39%, b by 0.43% and c by 0.18%.", "The AM05 gap changes by −90 meV when squeezed and by +95 meV when stretched, so dE/d ln V is 4.64 eV and dE/dP is −37.2 meV per GPa.", "The least direct gap changes by −99 meV when squeezed and by +102 meV when stretched, so its dE/d ln V is 5.03 eV and its dE/dP is −40.3 meV per GPa.", "The integral of the spin density's size, which is 0.77 μB per atom, changes by −0.79% when squeezed and by +0.70% when stretched, so d ln m/d ln V is 0.37."]}, "run_times": {"this_calculation": ["The learned potential PET-OMat, finite-difference Hessian to precondition DFT's relaxation, 9 runs (24 atoms): 9 to 15 s each on 4 vCPUs (AMD EPYC), summing to 1.9 min.", "VASP, AM05 relaxation in a fixed cell, 9 runs (24 atoms, 144 k-points, spin-polarised): from 8.1 min (2 steps) to 22 min (4 steps) on 32 vCPUs, summing to 2.2 h.", "VASP, AM05 single point with band energies, 3 runs (24 atoms, 144 k-points, bands at 46 k-points, spin-polarised): 10 to 20 min each on 32 vCPUs (AMD EPYC), summing to 45 min.", "Together these used 95 vCPU-hours."]}}